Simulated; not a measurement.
{"material": "amorphous AlN", "defect": "B in place of Al", "method": "These results are calculated by density functional theory, in the hybrid HSE06 unless a key names another functional. The film is modelled by 6 periodic cells, with no surface, which were chosen from 12 for a low energy and a wide gap. First the learned potential PET-MAD-S 1.6 quenched them from the melt at about 100 K/ps, with springs to keep hot anions from pairing. r²SCAN then aged each by keeping whichever of over 100 local disturbances lowered it, and r²SCAN+rVV10 relaxed it to zero stress. Plain r²SCAN then relaxed its atoms once more. Each site is a random Al atom of a cell. The film only relaxes about the defect, and isn't melted or annealed with it, so an impurity that was there during growth may be bonded otherwise. Our plane-wave PAW DFT code relaxed each charge at fixed volume and spin, first in r²SCAN (500 eV) from distorted starts and from the neighbouring charges' structures, and then in HSE06 (450 eV) from the best of those, at the k-point (¼, ¼, ¼), with Γ too for the band edges. Spin–orbit coupling and zero-point motion are left out. Charged cells have Kumagai and Oba's correction, and vertical levels that of Gake et al., both in our own code, with the film's dielectric constants from perturbation theory in r²SCAN, at Γ in one to three of its cells.", "known_error": "In our tests, mostly on vacancies, H and main-group guests in oxides and nitrides, a site's thermodynamic level in HSE06 moved by 0.05 eV in VASP at the same structures (root mean square), by 0.2 in a cell four times as large, and by 0.2 with 60% more starts, which moved a mean of six sites by 0.1. Most hardly moved, and a few by 1 eV or more. Those starts moved HSE06's vertical levels by 0.4 eV, and formation energies in both HSE06 and r²SCAN by 0.2, apart from two sites in Si₃N₄. Where we compared them, HSE06's gaps of such cells lay from about 1.5 eV under measured ones (SiO₂ and AlN) to about 1 over (Nb₂O₅), so whether a level near an edge is in a real film's gap isn't settled.", "check_against_measurements": "We found no measured level of an identified defect in an amorphous nitride. In HSE06, eleven vertical levels in amorphous oxides were 0.9 eV from measured absorption, photoemission and detrapping energies (root mean square), which misses our bar of 0.6, though an absorption also has the attraction that these leave out. The error in a change was 1.2 eV, against 2.1 for predicting none. HSE06's thermodynamic levels in two silicate glasses failed against redox potentials in melts: under 80% of pairs were in order, and changes were worse than predicting none. A melt compensates each charge and these cells don't, and the errors follow the defect's charge, by about 1 eV for each unit.", "definitions": "A level is the Fermi level at which two relaxed charges are equal in energy, whatever barrier lies between them. A vertical level keeps the atoms of its first charge, and has no attraction between electron and hole. Each method's edges are its own highest filled and lowest empty levels of the same cell with nothing added. They can be tail states, and they and the film's own traps can lie on the miscoordinated atoms that a fast quench leaves. U is the level at which a charge gains an electron less that at which it loses one. It is given only at sites where every carrier is on or beside the defect, and the spin on the B changes in both steps with no bond between anions made or broken, so its mean needn't be the difference of the mean levels. A carrier counts as spread if under about half of it lies in a sphere of 15 atoms' volume. So small a cell can't hold a shallow, hydrogen-like state. A state with no unpaired electron is spin-restricted. Each method has its own state of each charge, which is the lowest that it found, except that one with a spread carrier has to be 0.7 eV lower to count, and one with a carrier trapped elsewhere 0.5 eV. Charges that weren't tried can be lower, as the film itself can trap further carriers. A bond is any contact within 0.45 Å of the covalent radii's sum that no third atom bridges at over 80°. Formation energies have the Fermi level at the method's own valence edge, and exchange atoms with α-rhombohedral B and fcc Al. They leave out what the glass itself gained, where undoing the defect shows a gain. If the B held all the change, its formal valence would be the charge plus 3. An atom's spin or share is that in its Voronoi cell.", "charges_tried": ["+1", "0", "−1"], "site": "3 of 6", "place_angstrom": [8.94, 8.24, 2.96], "bonds_of_the_Al_that_was_there_in_r2scan": "N at 1.86, N at 1.90, N at 1.91, N at 1.93 Å", "the_host_cells_atoms_by_number_of_bonds_in_r2scan": {"Al": {"4": 52, "5": 2}, "N": {"3": 3, "4": 48, "5": 3}}, "structure_before_relaxing_made_from_the_r2scan_host": {"lattice_angstrom": [[10.705, 0.008, -0.05], [0.007, 10.596, -0.036], [-0.052, -0.034, 10.426]], "positions_angstrom": {"Al1": [0.18, 5.6, 6.19], "Al2": [9.74, 8.95, 0.03], "Al3": [0.81, 7.41, 4.49], "Al4": [8.64, 6.79, 5.51], "Al5": [7.85, 10.58, 8.71], "Al6": [9.98, 5.23, 3.28], "Al7": [3.62, 3.82, 0.92], "Al8": [7.0, 4.4, 2.62], "Al9": [1.84, 9.58, 0.05], "Al10": [10.07, 8.92, 7.12], "Al11": [5.59, 8.86, 8.34], "Al12": [6.46, 2.64, 7.84], "Al13": [5.96, 7.33, 3.9], "Al14": [3.19, 8.7, 2.7], "Al15": [0.47, 6.68, 9.17], "Al16": [4.3, 9.15, 5.43], "Al17": [2.91, 1.41, 4.51], "Al18": [7.41, 5.04, 7.98], "Al19": [2.12, 4.31, 3.84], "Al20": [-0.01, 2.29, 3.28], "Al21": [10.33, 1.39, 9.77], "Al22": [5.8, 7.03, 6.64], "Al23": [6.03, 1.78, 0.34], "Al24": [1.86, 9.56, 5.66], "Al25": [9.73, 3.55, 8.34], "Al26": [4.44, 5.4, 8.62], "Al27": [6.27, 4.8, 10.29], "Al28": [2.64, 1.92, 9.81], "Al29": [7.32, 9.58, 5.58], "Al30": [3.19, 8.3, 8.06], "Al31": [1.85, 4.06, 8.41], "Al32": [8.57, 0.94, 3.85], "Al33": [0.53, 4.23, 0.77], "Al34": [9.81, 0.95, 6.47], "Al35": [3.13, 6.24, 6.01], "Al36": [1.28, 0.94, 7.89], "Al37": [5.68, 10.45, 3.06], "Al38": [5.76, 1.91, 4.73], "Al39": [8.4, 3.54, 5.39], "Al40": [3.64, 7.24, 0.07], "Al41": [3.62, 3.23, 6.63], "Al42": [4.62, 9.96, 0.2], "Al43": [8.93, 6.2, 0.75], "Al44": [4.25, 5.97, 2.02], "Al45": [0.58, 10.03, 2.76], "Al46": [4.13, 0.78, 7.37], "Al47": [8.62, 3.26, 1.11], "Al48": [0.91, 7.22, 1.64], "Al49": [5.06, 4.71, 4.13], "Al50": [3.23, 1.11, 2.06], "Al51": [6.83, 8.67, 0.51], "Al52": [8.11, 7.39, 8.66], "Al53": [8.48, 0.32, 1.46], "N54": [9.85, 3.17, 10.23], "N55": [0.58, 10.27, 6.71], "N56": [6.72, 3.4, 0.99], "N57": [0.59, 3.99, 2.74], "N58": [9.0, 1.91, 2.27], "N59": [4.45, 5.41, 0.15], "N60": [7.79, 5.81, 9.69], "N61": [6.46, 10.6, 1.27], "N62": [7.19, 8.9, 9.14], "N63": [4.9, 6.19, 5.27], "N64": [6.61, 1.32, 9.07], "N65": [4.46, 1.24, 3.45], "N66": [10.4, 7.02, 3.04], "N67": [0.54, 9.0, 1.15], "N68": [2.75, 3.11, 5.08], "N69": [5.2, 2.13, 6.54], "N70": [2.11, 7.81, 9.44], "N71": [4.82, 8.82, 3.64], "N72": [5.82, 8.92, 6.45], "N73": [8.43, 8.01, 1.15], "N74": [1.66, 8.97, 3.89], "N75": [5.11, 8.23, 0.43], "N76": [7.69, 7.96, 4.39], "N77": [6.9, 0.4, 4.43], "N78": [9.37, 5.09, 5.05], "N79": [5.91, 5.89, 2.78], "N80": [3.18, 10.01, 1.32], "N81": [4.1, 2.0, 0.57], "N82": [2.02, 3.67, 10.25], "N83": [10.42, 1.91, 7.93], "N84": [4.74, 7.16, 8.19], "N85": [9.12, 0.07, 10.19], "N86": [3.3, 0.11, 5.81], "N87": [2.81, 7.11, 1.82], "N88": [0.28, 5.02, 7.99], "N89": [6.64, 3.56, 4.31], "N90": [1.51, 1.14, 3.07], "N91": [8.14, 3.51, 7.27], "N92": [2.87, 8.1, 6.28], "N93": [10.35, 7.49, 5.97], "N94": [7.57, 6.6, 7.03], "N95": [9.39, 10.05, 2.99], "N96": [3.17, 4.89, 7.42], "N97": [8.66, 4.9, 2.04], "N98": [3.66, 4.38, 2.74], "N99": [1.35, 0.59, 9.76], "N100": [5.85, 4.27, 8.54], "N101": [9.58, 2.03, 4.94], "N102": [4.12, 9.98, 8.68], "N103": [2.76, 2.12, 7.95], "N104": [9.89, 8.01, 8.79], "N105": [0.11, 6.04, 0.43], "N106": [8.57, 10.18, 6.89], "N107": [1.65, 5.79, 4.98], "B108": [8.94, 8.24, 2.96]}}, "gap_in_hse06_ev": 3.42, "gap_in_r2scan_ev": 2.65, "levels": [{"charges": "+1/0", "above_valence_edge_in_hse06_ev": 0.5, "below_conduction_edge_in_hse06_ev": 2.92, "above_valence_edge_in_r2scan_ev": 0.01, "notes_on_hse06": ["Here a carrier lies mainly on the film's atoms beyond the defect's first neighbours at charge +1, in a trap that the film has anyway or that the defect made."]}, {"charges": "0/−1", "above_valence_edge_in_hse06_ev": 3.26, "below_conduction_edge_in_hse06_ev": 0.16, "above_valence_edge_in_r2scan_ev": 2.59, "notes_on_hse06": ["Here a carrier lies mainly on the film's atoms beyond the defect's first neighbours at charge −1, in a trap that the film has anyway or that the defect made."]}], "states_in_hse06": [{"charge": "+1", "unpaired_electrons": 1, "carriers": "some trapped elsewhere in the film", "lowest_of_the_charges_tried_at_fermi_levels": "below 0.50 eV", "formation_energy_in_r2scan_ev": 2.68, "correction_included_in_hse06_ev": 0.12, "bonds_of_the_added_B": "N at 1.61, N at 1.65, N at 1.70, N at 1.75 Å", "atoms_with_most_spin": [{"atom": "N75", "spin": 0.77, "from_the_added_atom_angstrom": 4.6, "bonds": "Al at 1.85, Al at 1.88, Al at 1.91 Å"}], "other_minima": [{"uncorrected_energy_over_this_in_hse06_ev": 0.11, "unpaired_electrons": 1}], "unpaired_electrons_tried_in_either_method": [1], "starts": {"HSE06": 4, "r²SCAN": 9}, "largest_force_ev_per_angstrom": 0.031, "relaxed_positions_of_atoms_that_moved_over_0.15_angstrom": {"Al42": [4.66, 10.08, 0.09], "N66": [10.23, 7.18, 3.04], "N73": [8.44, 8.06, 1.35], "N76": [7.82, 8.0, 4.21], "N95": [9.32, 9.86, 2.97]}}, {"charge": "0", "unpaired_electrons": 0, "lowest_of_the_charges_tried_at_fermi_levels": "above 0.50 eV and below 3.26 eV", "formation_energy_in_r2scan_ev": 2.69, "bonds_of_the_added_B": "N at 1.51, N at 1.52, N at 1.54 Å", "other_minima": [{"uncorrected_energy_over_this_in_hse06_ev": 0.05, "unpaired_electrons": 0}], "unpaired_electrons_tried_in_either_method": [0], "starts": {"HSE06": 2, "r²SCAN": 8}, "largest_force_ev_per_angstrom": 0.041, "relaxed_positions_of_atoms_that_moved_over_0.15_angstrom": {"N66": [10.26, 7.21, 2.96], "N72": [5.74, 9.03, 6.56], "N73": [8.56, 8.04, 1.24], "N76": [7.47, 7.94, 4.63], "N95": [9.37, 9.82, 2.87], "B108": [9.3, 8.34, 2.52]}}, {"charge": "−1", "unpaired_electrons": 1, "carriers": "some trapped elsewhere in the film", "lowest_of_the_charges_tried_at_fermi_levels": "above 3.26 eV", "formation_energy_in_r2scan_ev": 5.28, "correction_included_in_hse06_ev": 0.22, "bonds_of_the_added_B": "N at 1.51, N at 1.52, N at 1.54 Å", "atoms_with_most_spin": [{"atom": "Al49", "spin": 0.39, "from_the_added_atom_angstrom": 5.8, "bonds": "N at 1.85, N at 1.94, N at 1.98 Å"}, {"atom": "Al41", "spin": 0.14, "from_the_added_atom_angstrom": 8.1, "bonds": "N at 1.83, N at 1.93, N at 1.97, N at 2.01 Å"}], "other_minima": [{"uncorrected_energy_over_this_in_hse06_ev": 0.07, "unpaired_electrons": 1}], "unpaired_electrons_tried_in_either_method": [1], "starts": {"HSE06": 3, "r²SCAN": 12}, "largest_force_ev_per_angstrom": 0.017, "relaxed_positions_of_atoms_that_moved_over_0.15_angstrom": {"Al11": [5.56, 8.83, 8.56], "Al22": [5.9, 7.21, 6.67], "Al41": [3.59, 3.25, 6.45], "Al44": [4.1, 5.77, 2.15], "Al49": [5.26, 4.77, 4.52], "N63": [4.92, 6.39, 5.36], "N66": [10.26, 7.21, 2.94], "N68": [2.33, 2.98, 5.14], "N72": [5.75, 9.1, 6.63], "N73": [8.55, 8.05, 1.24], "N76": [7.48, 7.96, 4.63], "N79": [5.76, 5.8, 2.91], "N95": [9.38, 9.82, 2.85], "N98": [3.37, 4.19, 2.55], "B108": [9.31, 8.35, 2.51]}}]}